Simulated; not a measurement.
{"formula": "Zr3Ru3SiP2", "space_group": "P-62m", "property": "Mössbauer parameters", "of": {"nucleus": "99Ru"}, "method": {"name": "r²SCAN", "program": "dft", "known_error": "In our tests its isomer shifts missed 11 measured ones by 0.06 mm/s on average, of a range of 1.9."}, "notes": ["The parameters are for atoms at rest. Velocities are for the γ ray of 89.4 keV. The coupling is eQVzz, for the excited level's tabulated quadrupole moment Q of +231 mb (Stone, IAEA, INDC(NDS)-0833, 2021).", "The isomer shift is against Ru metal, from the density at the nucleus by a straight line that is fitted to the measured shifts of 11 sites. Four of those are complex ions, which we calculated in salts of our own choice. We haven't compared this nucleus's calculated couplings with measured ones."], "structure": {"cell": {"a": 6.481, "c": 3.813}, "sites": [["Zr", "3f", 0.4244, 0, 0], ["Ru", "3g", 0.7538, 0, 0.5], ["Si", "1a", 0, 0, 0], ["P", "2d", "1/3", "2/3", 0.5]], "relaxed_in": "r²SCAN", "starting_structure": "a calculated one, made by putting other elements into a structure from the Materials Project or the Crystallography Open Database and relaxing it with the learned potential PET-OMat"}, "values": {"sites": {"Ru": {"isomer_shift_mm_per_s": -0.33, "quadrupole_coupling_mm_per_s": -0.3, "Vzz_1e21_V_per_m2": -3.87, "asymmetry": 0.43, "Vzz_axis": "along c"}}}, "ground_state": {"method": "r²SCAN", "program": "dft", "energy_above_hull_meV_per_atom": 0, "magnetic_order": "none"}, "notes_on_the_results": {"notes": ["By Löwdin's projections, Ru's d orbitals hold 7.45 electrons, and dxy + dx²−y² − (dxz + dyz)/2 − dz² is −0.27, with z along the axis of Vzz. These counts move charge from anions to cations, so they compare only between sites with like neighbours, and to about 0.03 electron. A positive imbalance makes Vzz more positive, but uneven p orbitals, which aren't counted, often outweigh it."]}, "run_times": {"this_property": ["r²SCAN single point with electric field gradients (9 atoms, 3,549 k-points): 16 s on 16 vCPUs (AMD EPYC).", "r²SCAN single point with electric field gradients (9 atoms, 1,700 k-points): 35 s on 4 vCPUs (AMD EPYC).", "r²SCAN single point (9 atoms, 832 k-points): 30 s on 4 vCPUs (AMD EPYC).", "Together these used 8.6 vCPU-minutes."]}}